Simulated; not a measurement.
{"material": "amorphous Ge₄₁S₃₀Te₂₄Se₅", "family": "selector and phase-change alloys", "design": {"base": "Ge", "second": "Se", "second_percent": 5, "third": "S", "third_percent": 30, "fourth": "Te", "fourth_percent": 24}, "nominal_atomic_percent": {"Ge": 41.0, "S": 30.0, "Se": 5.0, "Te": 24.0}, "method": "One cell of this glass, which learned potentials quenched from the melt and DFT then relaxed. One cell's values scatter about the glass's. The melts were cooled under a load, which was chosen to bring six trial glasses near their measured densities. So fast a quench leaves more disorder than a real glass has, and the composition may really crystallise or unmix. VASP then calculated the cells in r²SCAN+rVV10 at one k-point, without spin. A cell counts as relaxed if no force is over 0.15 eV/Å. A learned potential proposes how the ions follow a strain or a field, and directions in which it slides are pinned. That can leave one cell's modulus a fifth too high. The moduli are Voigt's averages, an upper bound. Neighbours are counted within 0.4 Å of the sum of their covalent radii but not across four-membered rings, and their means are over the atoms. The mean bond length averages each kind of bond's median. The formation energy is from the elements' crystals and molecules, whose runs had their own cutoff and k-meshes, with no correction. The electrons' responses are plain r²SCAN's. The spectrum is of independent electrons on a finer mesh, with the empty bands raised by HSE06's shift. Tauc's line is fitted where α is 100,000 to 400,000 per cm. The index is at 1550 nm, from that spectrum alone. The index leaves out the defects' absorption, below the Tauc gap or under 0.25 eV in r²SCAN. A nearly gapless cell's index can be a fifth from the others'.", "check_against_measurements": {"summary": "Against measurements on chalcogenide films and glasses, this method's mean error, and its root-mean-square error in a change, were: density 3% low and 4% (32 cases, and 1 with no value); Young's modulus 14% low and 20% (32 cases); index 7% high and 11% (18 cases); dielectric constant κ 4% high and 24% (8 cases, and 2 with no value); Tauc gap 22% low and 29% (27 cases). Over amorphous materials of all sorts, they were 1% high and 2% for 50 bond lengths, and 1% high and 13% for 53 coordination numbers. Between like materials the Tauc gap did no better than predicting no change. There were too few cases to judge dielectric constant κ. No formation energy or thermal conductivity was compared.", "properties": {"density": {"bar": "met", "least_change_taken_as_resolved": "10%"}, "Young's modulus": {"bar": "missed, with an error in a change of 20%, against a bar of 13% and 44% for predicting no change", "least_change_taken_as_resolved": "22%"}, "refractive index": {"bar": "missed, with an error in a change of 11%, against a bar of 3.5% and 22% for predicting no change", "least_change_taken_as_resolved": "13%"}, "mean bond length": {"bar": "missed, with an error in a change of 2.7% among films, against a bar of 2% and 22% for predicting no change", "least_change_taken_as_resolved": "4%"}, "mean coordination number": {"bar": "missed, with an error in a change of 13% (15% among films), against a bar of 10% and 69% for predicting no change", "least_change_taken_as_resolved": "17%"}}, "failed": {"Tauc gap, between like materials": "an error in a change of 29%, against a bar of 9% and 24% for predicting no change"}}, "atoms_in_the_cell": {"Ge": 41, "S": 30, "Se": 5, "Te": 24}, "density_g_per_cm3": 4.335, "youngs_modulus_gpa": 23.587, "mean_coordination": 2.76, "mean_bond_length_angstrom": 2.454, "formation_energy_ev_per_atom": -0.1, "static_dielectric_constant": 18.895, "refractive_index": 3.458, "tauc_gap_ev": 0.846, "bulk_modulus_gpa": 17.78, "shear_modulus_gpa": 9.222, "electronic_dielectric_constant": 10.988, "hse06_gap_between_levels_at_gamma_ev": 0.654, "failures": [], "structure_from_the_learned_potential": {"cubic_cell_side_angstrom": 14.137, "positions_angstrom": {"Ge": [[1.673, 2.261, 5.949], [6.025, 6.983, 10.424], [11.234, 11.84, 7.923], [7.351, 1.418, 2.694], [0.132, 10.188, 3.081], [13.855, 4.358, 13.187], [0.915, 13.114, 0.703], [4.69, 12.992, 2.948], [11.178, 13.665, 11.086], [11.641, 9.881, 12.19], [3.963, 7.362, 8.986], [12.461, 6.939, 12.607], [5.104, 4.019, 12.827], [5.193, 8.335, 2.471], [9.229, 4.492, 0.68], [12.117, 11.134, 0.226], [7.015, 5.224, 3.501], [13.675, 0.007, 4.463], [6.965, 11.872, 2.327], [8.591, 1.103, 8.051], [11.658, 4.847, 2.438], [13.856, 7.424, 6.491], [10.608, 6.358, 5.977], [7.481, 3.837, 11.897], [13.093, 1.644, 9.323], [7.08, 0.398, 12.717], [7.055, 9.107, 12.925], [11.861, 3.38, 7.007], [7.146, 13.01, 5.743], [11.444, 9.396, 5.394], [2.265, 4.513, 10.813], [6.208, 13.046, 9.231], [3.061, 11.981, 11.525], [11.929, 11.002, 3.544], [4.737, 9.88, 13.56], [13.85, 1.714, 12.9], [3.84, 8.294, 5.669], [2.25, 5.036, 4.398], [1.422, 2.347, 2.525], [4.269, 4.195, 5.646], [9.178, 7.934, 9.283]], "S": [[0.562, 4.185, 5.629], [10.623, 10.47, 1.798], [6.075, 3.392, 4.728], [14.092, 10.206, 0.768], [12.179, 7.326, 4.581], [5.835, 7.075, 12.642], [13.051, 9.634, 6.922], [7.252, 11.81, 7.648], [0.337, 0.594, 6.527], [8.622, 1.851, 12.018], [8.272, 11.785, 4.23], [9.055, 5.196, 12.722], [13.148, 6.058, 0.44], [12.587, 5.073, 11.41], [5.251, 0.869, 2.029], [5.122, 9.549, 4.377], [10.835, 3.058, 1.116], [10.525, 8.039, 12.864], [1.907, 4.497, 2.252], [2.809, 1.651, 4.124], [10.294, 13.902, 8.788], [6.548, 1.093, 8.908], [11.902, 1.744, 11.33], [8.442, 0.746, 5.87], [4.962, 6.162, 2.737], [4.437, 4.328, 10.531], [9.841, 6.233, 1.884], [3.548, 8.869, 1.083], [7.073, 8.856, 9.706], [5.046, 13.341, 5.254]], "Se": [[13.303, 1.952, 3.146], [1.974, 1.276, 0.528], [1.93, 5.304, 12.986], [7.075, 3.647, 1.39], [3.473, 2.74, 7.39]], "Te": [[5.306, 6.373, 6.758], [1.378, 12.588, 3.443], [1.398, 2.01, 10.674], [9.843, 3.189, 8.827], [3.595, 13.092, 9.225], [4.749, 1.347, 12.479], [10.054, 4.098, 4.934], [13.843, 8.79, 11.466], [4.207, 12.456, 13.841], [13.37, 12.931, 9.394], [7.51, 9.221, 1.633], [12.377, 13.684, 0.675], [0.605, 12.644, 12.118], [7.368, 12.307, 11.409], [7.524, 5.052, 9.402], [1.827, 7.564, 4.166], [11.939, 5.926, 8.151], [3.393, 9.643, 7.812], [9.077, 8.486, 6.373], [11.267, 13.241, 4.721], [8.403, 13.608, 0.763], [10.183, 10.491, 10.101], [3.245, 9.416, 11.469], [1.594, 6.308, 9.062]]}}, "structure_relaxed_by_dft": {"cubic_cell_side_angstrom": 14.15, "positions_angstrom": {"Ge": [[1.729, 2.346, 5.903], [6.018, 7.092, 10.418], [11.062, 11.879, 7.803], [7.493, 1.465, 2.75], [0.163, 10.232, 3.1], [13.84, 4.241, 13.346], [0.935, 12.93, 0.68], [4.793, 13.003, 2.933], [11.277, 13.457, 10.956], [11.666, 9.813, 12.183], [3.868, 7.449, 9.01], [12.446, 6.838, 12.648], [4.993, 4.079, 12.865], [5.208, 8.368, 2.511], [9.264, 4.523, 0.632], [12.158, 11.154, 0.192], [7.114, 5.28, 3.548], [13.79, 0.043, 4.487], [7.063, 11.893, 2.369], [8.527, 1.106, 8.074], [11.73, 4.877, 2.386], [13.966, 7.375, 6.449], [10.69, 6.248, 5.958], [7.384, 3.843, 11.925], [13.014, 1.565, 9.279], [7.09, 0.424, 12.814], [7.023, 9.223, 12.967], [11.821, 3.211, 6.964], [7.109, 12.972, 5.783], [11.518, 9.363, 5.439], [2.202, 4.519, 10.801], [6.135, 13.087, 9.27], [2.947, 12.117, 11.595], [11.98, 11.021, 3.604], [4.698, 9.983, 13.669], [13.96, 1.474, 12.888], [3.764, 8.357, 5.629], [2.284, 5.079, 4.303], [1.527, 2.341, 2.454], [4.308, 4.297, 5.624], [9.234, 7.95, 9.329]], "S": [[0.567, 4.23, 5.516], [10.766, 10.373, 1.826], [6.143, 3.46, 4.792], [0.115, 10.422, 0.763], [12.217, 7.305, 4.564], [5.805, 7.206, 12.642], [13.13, 9.556, 6.955], [7.256, 11.844, 7.733], [0.388, 0.709, 6.54], [8.611, 1.911, 12.127], [8.268, 11.705, 4.313], [8.955, 5.251, 12.708], [13.215, 6.106, 0.499], [12.481, 4.899, 11.579], [5.366, 0.902, 2.125], [5.105, 9.62, 4.381], [10.907, 3.105, 1.011], [10.534, 7.995, 12.903], [1.988, 4.489, 2.145], [2.893, 1.689, 4.109], [10.307, 13.964, 8.706], [6.509, 1.125, 8.996], [11.963, 1.526, 11.377], [8.326, 0.745, 5.877], [5.022, 6.192, 2.796], [4.389, 4.334, 10.549], [9.89, 6.26, 1.838], [3.543, 8.857, 1.119], [7.14, 8.926, 9.727], [4.992, 13.21, 5.281]], "Se": [[13.413, 1.936, 3.076], [2.066, 1.22, 0.477], [1.852, 5.352, 12.942], [7.143, 3.675, 1.428], [3.508, 2.851, 7.373]], "Te": [[5.289, 6.499, 6.743], [1.464, 12.507, 3.64], [1.355, 2.027, 10.589], [9.824, 3.203, 8.796], [3.524, 13.187, 9.265], [4.766, 1.402, 12.49], [10.047, 4.034, 4.866], [13.813, 8.635, 11.394], [3.91, 12.491, 14.101], [13.267, 12.816, 9.073], [7.527, 9.238, 1.658], [12.354, 13.701, 0.743], [0.459, 12.753, 12.14], [7.22, 12.329, 11.498], [7.451, 5.128, 9.391], [1.779, 7.613, 4.055], [12.086, 5.767, 8.097], [3.161, 9.684, 7.724], [9.165, 8.399, 6.383], [11.383, 13.316, 4.779], [8.542, 13.591, 0.774], [10.134, 10.537, 10.181], [3.273, 9.553, 11.513], [1.522, 6.289, 9.013]]}}, "run_times": ["melt and quench on a learned NEP in LAMMPS, and an anneal on PET-MAD-S 1.6, 6 runs (100 atoms): 1,026 to 1,869 s each on 4 vCPUs (AMD EPYC).", "r²SCAN+rVV10 relaxation in VASP, 6 runs (100 atoms): 342 to 1,278 s each on 16 vCPUs (AMD EPYC, Intel Xeon).", "r²SCAN response to a field in VASP, 4 runs (100 atoms): 1,007 to 3,264 s each on 16 vCPUs (AMD EPYC, Intel Xeon).", "r²SCAN+rVV10 force constants in VASP, 4 runs (100 atoms): 396 to 720 s each on 16 vCPUs (AMD EPYC, Intel Xeon).", "r²SCAN+rVV10 elastic constants in VASP, 6 runs (100 atoms): 601 to 1,367 s each on 16 vCPUs (AMD EPYC, Intel Xeon).", "HSE06 levels in VASP, 4 runs (100 atoms): 120 to 272 s each on 16 vCPUs (AMD EPYC, Intel Xeon).", "r²SCAN optical spectrum in VASP, 4 runs (100 atoms): 350 to 731 s each on 16 vCPUs (AMD EPYC, Intel Xeon)."]}